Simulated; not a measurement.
{"formula": "K2ReH9", "space_group": "P-62m", "property": "spin–orbit splittings at the band edges", "method": {"name": "r²SCAN with spin–orbit coupling", "program": "dft", "known_error": "In our tests on 11 semiconductors with no atom heavier than tellurium, r²SCAN's split-off energies were typically 5% under the measured ones (in Carrier and Wei, arXiv:cond-mat/0403409), while its gaps are usually too narrow, and its spin splittings have had only one test against measurement (Sakano et al., arXiv:1205.3005)."}, "notes": ["The bands, and so the gap, were made self-consistent with spin–orbit coupling, with no atom moved.", "Coordinates of k are in the reciprocal axes of the conventional cell.", "The remaining notes are on the crystal's structure and ground state.", "The gap in r²SCAN is typically 20 to 30% too narrow, by our tests.", "With spin–orbit coupling a gap in r²SCAN is usually too narrow, so it needn't be nearer the real one than the gap without."], "structure": {"cell": {"a": 9.508, "c": 5.516}, "sites": [["K", "3f", 0.408, 0, 0], ["K", "3g", 0.7372, 0, 0.5], ["Re", "1a", 0, 0, 0], ["Re", "2d", "1/3", "2/3", 0.5], ["H", "3f", 0.8241, 0, 0], ["H", "6i", 0.1271, 0, 0.2155], ["H", "6k", 0.1435, 0.51, 0.5], ["H", "12l", 0.2228, 0.6909, 0.2786]], "relaxed_in": "r²SCAN", "starting_structure": "a measured one from the Crystallography Open Database"}, "values": {"r²SCAN_gap_without_the_coupling_eV": 5.66, "r²SCAN_gap_with_the_coupling_eV": 5.55, "valence_top_at": "near k = (0.17, 0, 0.5)", "conduction_bottom_at": "near k = (0.33, 0.25, 0)", "valence_spin_splitting_meV": 0, "valence_spin_splitting_coefficient_α_eV_Å": "under 0.05", "conduction_spin_splitting_meV": 3}, "ground_state": {"method": "r²SCAN", "program": "dft", "energy_above_hull_meV_per_atom": 0, "magnetic_order": "none"}, "notes_on_the_results": {"notes": ["Without the coupling, the conduction edge at K has three levels within 26 meV. With it, the second pair of levels there lies 7.7 meV higher than the first, and the third 45 meV higher. The closest fit to one threefold level has a split-off energy of 38 meV, with the reverse of the coupling's sign in p orbitals. That doesn't count as a value, since the fit misses one of the levels by 6.7 meV.", "Without the coupling, the valence edge isn't a threefold level that lies clear of the other bands, so it gets no split-off energy.", "Spins at the valence edge: the band's two branches lie within 1 meV of each other. Near A they have no splitting that is linear in k, or one with a coefficient under 0.05 eV Å. The fit gives about 0.029, which is too small to be resolved here.", "Spins at the conduction edge: the band's two branches lie 2.5 meV apart. The edge lies 0.168 Å⁻¹ from M, where time reversal makes them meet, and 12 meV lower than the band there. That is more than the splitting, so the edge has been moved by something else, and no linear coefficient describes it. Close to M the band's branches part by 2αk, with α of 0.11 eV Å along [2 1 0], 0.06 along [0 0 1], and next to nothing at right angles to both, which doesn't count as the edge's."]}, "run_times": {"this_property": ["r²SCAN+SOC single point with band energies (36 atoms, 36 k-points, with a search for the band edges over many further k-points): 61 s on 16 vCPUs (AMD EPYC)."]}}